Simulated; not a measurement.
{"formula": "C8H14ClGaN6S2", "space_group": "P-1", "property": "point defect", "of": {"defect": "Se on Cl's site"}, "method": {"name": "r²SCAN+rVV10 supercell at one k-point, searched from several starting structures in PBEsol, corrected for its size, and set against HSE06's band edges", "program": "VASP 6.6.1, with our DFT code for the band edges and the permittivity, and pydefect 0.10.1 for the correction", "known_error": "Twenty-four acceptors' levels were 0.26 eV from measured ones on average, and mostly too deep; formation energies were 0.5 eV off for Schottky and Frenkel pairs, nearly all in halides, and a like calculation of neutral oxygen vacancies was 0.8 eV off."}, "notes": ["Charges from +1 to −1 were calculated, in a supercell of 192 atoms whose images lie 13.2 Å apart. There, at one mean-value k-point, away from Γ, VASP relaxed ten defect structures with PBEsol, and then, with r²SCAN+rVV10, the best at each charge that the defect held. A relaxation stops, often at its first step in the second functional, once it is predicted to gain under 4 meV more in the first or 8 meV in the second, and that gain is counted. One that runs out of steps may have up to 50 meV left. The size correction (after Kumagai and Oba) uses a static permittivity of 3.3 to 5.5 by axis.", "Only the nearest neighbours are listed, so longer bonds may be left out."], "caution": "Some of these results are doubtful; see the notes after them.", "values": {"stable_charges": null, "transition_levels": null, "formation_energy_with_fermi_level_at_valence_band_top_eV": null, "formation_energy_with_fermi_level_in_mid_gap_eV": null}, "structure": {"cell": {"a": 7.432, "b": 8.3, "c": 12.78, "alpha": 71.93, "beta": 87.4, "gamma": 63.33}, "sites": [["Ga", "2i", 0.0586, 0.1718, 0.1995], ["C", "2i", 0.0292, 0.8267, 0.2345], ["C", "2i", 0.0585, 0.3017, 0.7665], ["C", "2i", 0.2068, 0.7694, 0.3089], ["C", "2i", 0.2396, 0.7585, 0.9803], ["C", "2i", 0.237, 0.1644, 0.5373], ["C", "2i", 0.3285, 0.5693, 0.3809], ["C", "2i", 0.4687, 0.0165, 0.3213], ["C", "2i", 0.4913, 0.7768, 0.0878], ["N", "2i", 0.0433, 1.0002, 0.8347], ["N", "2i", 0.1962, 0.9326, 0.913], ["N", "2i", 0.2557, 0.9044, 0.3017], ["N", "2i", 0.3672, 0.9997, 0.6288], ["N", "2i", 0.3829, 0.6809, 0.0655], ["N", "2i", 0.4246, 0.8716, 0.357], ["H", "2i", 0.0151, 0.561, 0.2983], ["H", "2i", 0.0483, 0.325, 0.8468], ["H", "2i", 0.123, 0.1344, 0.509], ["H", "2i", 0.1629, 0.2917, 0.5626], ["H", "2i", 0.2199, 0.2324, 0.7572], ["H", "2i", 0.2653, 0.5416, 0.4598], ["H", "2i", 0.3238, 0.1934, 0.4693], ["H", "2i", 0.3288, 0.8921, 0.6574], ["H", "2i", 0.3307, 0.4693, 0.3414], ["H", "2i", 0.3847, 0.9179, 0.0907], ["H", "2i", 0.4176, 0.3101, 0.8326], ["H", "2i", 0.4258, 0.5439, 0.1117], ["H", "2i", 0.41, 0.2062, 0.9762], ["H", "2i", 0.4825, 0.543, 0.399], ["S", "2i", 0.1228, 0.6208, 0.97], ["S", "2i", 0.3332, 0.229, 0.2114], ["Cl", "2i", 0.1532, 0.7201, 0.6782]], "relaxed_in": "r²SCAN+rVV10", "starting_structure": "a measured one from the Crystallography Open Database"}, "ground_state": {"method": "r²SCAN+rVV10", "program": "our DFT code", "energy_above_hull_meV_per_atom": 221, "magnetic_order": "none"}, "notes_on_the_results": {"notes": ["The band edges are HSE06's, by our DFT code, 2.3 eV apart. Aligned by the mean electrostatic potential, HSE06's valence-band top lies 0.36 eV below r²SCAN+rVV10's, and its conduction-band bottom 0.30 eV above r²SCAN+rVV10's, whose gap is 1.61 eV with the supercell's settings. Unless it is said below, a deep level stays put while those edges move, so its depth changes by that edge's shift.", "The defect's levels aren't settled, since at a charge of +1 the whole cell rearranged.", "The study goes on without counting those runs of the defect, so none of the numbers below is settled. That leaves no calculated state at a charge of +1, though one there may be stable. It may lie far lower, so any formation energy below may be far too high, and any charge beyond those that were calculated is a guess. As the Fermi level rises through the gap, the defect's charge goes from 0 to −1. (0/−1) lies 1.23 eV above the valence-band top and 1.04 eV below the conduction-band bottom.", "At a charge of −1, it has 1 H at 2.21 Å and 1 Ga at 2.30 Å, where Cl had 1 Ga at 2.26 Å and 1 H at 2.28 Å, and lies 0.3 Å off the site. At a charge of 0, with one unpaired electron and 68% of the atoms' spin on one Se, it has 1 H at 2.33 Å and 1 Ga at 2.36 Å, where Cl had 1 Ga at 2.26 Å and 1 H at 2.28 Å.", "Formation energy, not settled: 0.47 eV with the Fermi level in mid-gap (0.47 eV at the valence-band top and −0.57 eV at the conduction-band bottom), with chemical potentials, counted from the elements at 0 K, of −0.07 eV for Se and −2.34 eV for Cl, in equilibrium with elemental C, solid C₃H₆N₆, solid NH₄Cl from the Materials Project, solid NH₃ from the Materials Project and solid (NH₄)₂Se₅ (structure by analogy). By these energies the crystal can't form from Cl₂, H₂ and N₂ at 1000 K and 1 bar (−1.20 eV for Cl, −0.71 eV for H and −1.03 eV for N), so, of the growths that its competing phases allow, the one that needs the least of those gases is taken, whether or not it is the best. Where the energy is below zero, the defect would form until it had moved the Fermi level. These energies put the crystal 221 meV per atom above its competing phases of other formulas, so it is taken as level with them, which narrows the chemical potentials' range or fixes them.", "At a charge of −1 the defect can capture a hole from the valence-band top, which frees 1.23 eV. Its luminescence isn't settled, since its levels aren't, so these numbers are only for information. The atoms then move, by 3.1 amu^½ Å in mass-weighted distance, and give 0.26 eV to phonons, so the emission peaks at 0.98 eV. Of that relaxation, 0.08 eV is the correction for the cell's size, mostly for the ions' polarisation beyond it. The motion and its forces are only those within the cell. By the forces that set off that motion, the phonons' mean energy is 95 meV, and so the Huang–Rhys factor is 2.7. That makes the band 0.37 eV wide at half its height in the cold, and 0.38 eV at 300 K. The two states' parabolas cross 0.93 eV up, which is the classical barrier to capture without light. Any error in HSE06's gap passes into these energies.", "These further numbers aren't settled. A state at a charge of +1 isn't counted, since the whole cell rearranged. If it is counted, then by r²SCAN+rVV10's own states, at +1, 0 and −1, the uncounted state at a charge of +1 misses being stable by 0.62 eV.", "The remaining notes are on the crystal's structure and ground state.", "Its volume ends 5% smaller than in the measured structure from which it began. The calculation leaves out thermal and zero-point expansion.", "In our tests on crystals of molecules, so narrow a gap in r²SCAN+rVV10 was typically 25 to 40% narrower than HSE06's, which may itself be too narrow."]}, "run_times": {"this_property": ["Our DFT code, r²SCAN single point, 2 runs (64 atoms): 10 s (18 k-points) and 33 s (75 k-points) on 16 vCPUs (Intel Xeon).", "Our DFT code, r²SCAN single point with band energies, 3 runs (64 atoms): from 30 s (18 k-points, bands at 38 k-points) to 63 s (18 k-points, bands at 95 k-points) on 16 vCPUs (Intel Xeon), summing to 2.2 min.", "Our DFT code, HSE06 single point with band energies (64 atoms, 18 k-points, bands at 2 k-points): 6.1 min on 32 vCPUs (Intel Xeon).", "Our DFT code, r²SCAN DFPT Γ-point phonons, permittivity and Born charges with their ground state (64 atoms, 24 k-points, further k-points of its own for the field's response): 3.7 min on 16 vCPUs (AMD EPYC).", "pydefect, finite-size charge corrections, 13 runs: 2 to 4 s each on 4 vCPUs (AMD EPYC), summing to 31 s.", "Its runs, timed or not, include those on the perfect crystal, and any on an element, but not those behind its hull of competing phases."]}}